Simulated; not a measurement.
{"formula": "C4H5N", "space_group": "Pnma", "property": "relaxed structure and formation energy", "method": {"name": "r²SCAN+rVV10", "program": "dft", "known_error": "On molecular and organic crystals with hydrogen in our tests, none with a Hubbard U, it put 14 formation energies 0.1 eV per atom below their measured enthalpies, and made volumes 5% too small, on average. Its competing phases and elements may have used any of our builds. Put on one zero, their energies agreed within 0.13 meV per atom in nine of ten, but about one magnetic run in fifty ended in another state."}, "notes": ["The hull is built from a list of measured and predicted phases of these elements, in the same method. Most of those were relaxed by a learned potential and then loosely by DFT, which in a few left the potential's cell as it was.", "The formation energy leaves out zero-point energy, which matters with so much hydrogen, and in our tests those of compounds rich in N–H bonds lay 0.06 to 0.19 eV per atom below their measured enthalpies.", "The cohesive energy is relative to free atoms, and not to free molecules.", "An organic compound can lie far above the hull and still keep, since its bonds change only over high barriers.", "The groups are judged by their atoms' distances, and leave out bonds to metals.", "A label such as C1 counts that element's sites, in the structure's order.", "The formation energy is relative to graphite, H₂ molecules and N₂ molecules.", "In a crystal of molecules, the gap in r²SCAN+rVV10 was typically 35 to 45% narrower than by G₀W₀ in our tests."], "structure": {"cell": {"a": 7.162, "b": 10.052, "c": 4.933}, "sites": [["C", "8d", 0.0805, 0.1793, 0.15], ["C", "8d", 0.1804, 0.1388, 0.9252], ["H", "4c", 0.32, 0.25, 0.6229], ["H", "8d", 0.0153, 0.1158, 0.2986], ["H", "8d", 0.2141, 0.0408, 0.8506], ["N", "4c", 0.2406, 0.25, 0.7931]], "relaxed_in": "r²SCAN+rVV10", "before_relaxation": {"source": "a measured one from the Crystallography Open Database", "space_group": "Pnma", "cell": {"a": 7.288, "b": 10.287, "c": 5.071}, "sites": [["C", "8d", 0.0833, 0.1808, 0.1378], ["C", "8d", 0.185, 0.1422, 0.9278], ["H", "4c", 0.315, 0.25, 0.659], ["H", "8d", 0.02, 0.124, 0.25], ["H", "8d", 0.248, 0.0559, 0.865], ["N", "4c", 0.2484, 0.25, 0.8003]]}}, "values": {"formation_energy_eV_per_atom": -0.031, "energy_above_hull_meV_per_atom": 179, "cohesive_energy_eV_per_atom": 4.76, "band_gap_eV": 4.4, "gap_is_direct": true, "least_direct_gap_eV": 4.4, "density_g_per_cm3": 1.25, "volume_Å3_per_atom": 8.88, "magnetic_order": "none", "covalent_groups_of_non_metals_per_formula_unit": {"C4H5N": 1}, "dimensions_of_bonding": 0, "is_polar": false, "nearest_neighbours_Å": {"H–N": 1.01, "C–H": 1.08}, "neighbours": {"C1": "1 H at 1.08 Å and 2 C at 1.38 and 1.42 Å (C–C–C 107°)", "C2": "1 H at 1.08 Å, 1 N at 1.36 Å and 1 C at 1.38 Å (N–C–C 108°)", "H1": "1 N at 1.01 Å, facing 1 N at 3.04 Å (N–H···N 116°, beyond van der Waals contact)", "H2": "1 C at 1.08 Å", "H3": "1 C at 1.08 Å", "N": "1 H at 1.01 Å and 2 C at 1.36 Å (C–N–C 110°)"}, "lowest_mixture_of_other_formulas": [{"formula": "NH3", "space_group": "P2_13", "share_of_atoms": 0.4, "formation_energy_eV_per_atom": -0.365, "structure_is_from": "the Materials Project"}, {"formula": "C", "share_of_atoms": 0.35}, {"formula": "CH4", "space_group": "I-43m", "share_of_atoms": 0.25, "formation_energy_eV_per_atom": -0.258, "structure_is_from": "the Materials Project"}], "energy_above_that_mixture_meV_per_atom": 179}, "measured": ["Measured at 103 K: a = 7.288 Å, b = 10.287 Å and c = 5.071 Å (Acta Crystallographica C, 1997; COD 2006784). The relaxed volume is 6.6% smaller. In the measured cell, the relaxed fractional coordinates put every atom but H within 0.07 Å of its measured place, and every H within 0.31 Å. A measured place of H is often rough, above all where it was found with X-rays, which hardly see H and put it too near the atom that it is bonded to."], "notes_on_the_results": {"notes": ["DFT reaches this structure both by itself and after a learned potential has taken the relaxation's first steps. No distortion of lower symmetry was looked for, except any that an order of spins or orbitals brings, so the crystal may be unstable against one.", "Its volume ends 7% smaller than in the measured structure from which it began. The calculation leaves out thermal and zero-point expansion.", "The strongest bonds, judged by their lengths, form separate C₄H₅N groups, and the shortest contact between those is H–H at 2.39 Å. Between atoms other than H it is C–N at 3.35 Å.", "No other structure of this formula was found to lie lower.", "No moments survive from a start with parallel spins.", "The band gap is direct, at Γ. The valence bands are as high at the zone-boundary point k = (0, 0.5, 0), to within 0.01 eV. Here k is in the reciprocal axes of the conventional cell."]}, "run_times": {"relaxation_and_ground_state": ["The learned potential PET-MAD, first guess at the structure, which DFT may not use (40 atoms): 19 s on 4 vCPUs (AMD EPYC).", "r²SCAN+rVV10 single point, 2 runs (40 atoms, spin-polarised): 23 s (45 k-points) and 34 s (36 k-points) on 4 vCPUs (Intel Xeon).", "r²SCAN+rVV10 relaxation (40 atoms, 45 k-points, 13 steps): 6 s on one H100 GPU.", "r²SCAN+rVV10 relaxation, 3 runs (40 atoms): from 28 s to 39 s (both of those: 16 k-points, 9 steps) on 4 vCPUs (Intel Xeon), summing to 1.7 min.", "r²SCAN+rVV10 single point with band energies (40 atoms, 36 k-points, bands at 55 k-points): 29 s on 4 vCPUs (Intel Xeon 6975P-C).", "r²SCAN+rVV10 single point with band energies (40 atoms, 36 k-points, bands at 16 k-points): 10 s on 16 vCPUs (Intel Xeon).", "Together these used 16 vCPU-minutes and 6 s of an H100."]}}